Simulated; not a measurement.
{"material": "amorphous Zr₀.₇Mg₀.₃O₁.₇ on monolayer WS₂", "family": "amorphous insulators on monolayer channels", "design": {"channel": "WS2", "host": "Zr", "guest": "Mg", "share": 0.3, "nitrogen": 0}, "what": "one periodic stack of amorphous Zr₀.₇Mg₀.₃O₁.₇ and monolayer WS₂, with two interfaces", "formula": "Mg13W12Zr30H8O77S24", "method": "A stack is periodic, with one perfect trigonal prismatic sheet of 12 formula units between the two faces of a film of the insulator. The film was melted and quenched alone by the learned potential PET-MAD, with every mass set to 25 u, and four hydrogens on each face, which extra anions balance (two H₂O in an oxide). Restraints kept it within 21 Å, the anions apart, and each hydrogen on an anion near its face. That potential, with D3's dispersion, laid the sheet on the film and set the stack's height. Then r²SCAN+rVV10 relaxed its atoms for up to about eight steps at Γ, and r²SCAN at one other k-point lined up the sheet and the film's middle by the potentials at their atoms. The insulator's edges are medians over 6 cells of the glass alone, which PET-MAD quenched and r²SCAN relaxed. They are from PBE0 with 1/ε∞ of exact exchange, in one snapshot of PET-MAD's zero-point and 300 K vibrations. The sheet is cut from the 2H crystal, as r²SCAN+rVV10 relaxes that. Its edges are the free sheet's in HSE06, each moved as spin–orbit coupling moves r²SCAN's. The code is our DFT code, but for the crystal, the spin–orbit shifts and the glass's ε∞, which are VASP's.", "check_against_measurements": {"summary": "This method failed its check, against 20 barriers for holes by photoemission on MoS₂ and WS₂ of one or more layers. A change of insulator was 1.31 eV off (root mean square), where 0.5 was allowed and predicting no change gives 1.28. The values were 1.0 eV off, and the worst, one each of TiO₂ and ZnO, 2.5 eV. Three changes of channel on silica were 0.95 eV off, against 0.57. Six conduction edges by internal photoemission were from 0.4 eV too low to 1.4 eV too high. These figures are from before hydrogen was tethered to the anions in the melt. The channel's gap, which the barrier for electrons subtracts, is unchecked, as are the density, the permittivity and the bonds.", "properties": {}}, "caveats": ["The barriers rest on the dipoles of the film's faces, which the potential and the assumed amount of hydrogen set, and the standard errors leave that out. The potential feels no long-range field, and nothing keeps a film unpolarised. So a stack's barriers are for the film's middle, between faces whose own can differ by 2 eV. An insulator that is grown on a sheet may meet it quite differently, and its screening of the sheet's gap isn't included.", "A stack has a gap if r²SCAN gives it over 0.3 eV at its one k-point. The others are averaged in, and the mean is unsound if they are the majority.", "By our own rule, a cell is partly crystallised if its cations' strongest Bragg peak is over half a perfect crystal's. Glassy ones have 0.15 to 0.4 of it, and some lie between.", "The hybrid's gaps of these glasses can miss those of real films by about 2 eV either way. Silica's is 9.9 eV against a measured 8.9 (Afanas'ev and Stesmans, 2000).", "The quick quench leaves defects in some films, such as molecules of water, or silicon with under four anions."], "against_photoemission": "This very pair wasn't compared. In the check's ZrO₂ on monolayer WS₂, the barrier for holes is 0.57 eV below one group's measured value. This design may miss by another amount.", "this_stack": {"electron_barrier_ev": 1.709, "hole_barrier_ev": 1.92, "r2scan_gap_at_one_k_point_ev": 2.454}, "mean_of_all_stacks": {"electron_barrier_ev": 2.061, "hole_barrier_ev": 1.567, "percent_with_a_gap": 100.0}, "partly_crystallised": false, "strongest_bragg_peak_of_the_cations": 0.378, "closest_pair_across_without_hydrogen": {"atoms": "S–O", "angstrom": 3.0}, "hydrogens_on_no_anion": 0, "oxygens_with_two_or_more_hydrogens": 1, "quench_ps": 15.0, "structure_from_learned_potential": {"lattice_angstrom": [[10.97, 0.0, 0.0], [-5.485, 9.5, 0.0], [0.0, 0.0, 24.478]], "sites_fractional": [["W", 0.1485, 0.6556, 0.0552], ["S", 0.8156, 0.3229, 0.9906], ["S", 0.8153, 0.3217, 0.1183], ["W", 0.3164, 0.9891, 0.0562], ["S", 0.9825, 0.6563, 0.9918], ["S", 0.9821, 0.6547, 0.1194], ["W", 0.1489, 0.1553, 0.0552], ["S", 0.8161, 0.8216, 0.9915], ["S", 0.8148, 0.823, 0.1194], ["W", 0.3161, 0.4895, 0.055], ["S", 0.9828, 0.1555, 0.991], ["S", 0.9806, 0.1562, 0.1176], ["W", 0.4829, 0.8222, 0.0552], ["S", 0.1493, 0.4897, 0.9911], ["S", 0.1484, 0.4881, 0.118], ["W", 0.4825, 0.3221, 0.0552], ["S", 0.1488, 0.9867, 0.9931], ["S", 0.1493, 0.9901, 0.1197], ["W", 0.6488, 0.6557, 0.0554], ["S", 0.3153, 0.3225, 0.9914], ["S", 0.3158, 0.3225, 0.1184], ["W", 0.8144, 0.9879, 0.0547], ["S", 0.4825, 0.6555, 0.9913], ["S", 0.4817, 0.6553, 0.1192], ["W", 0.6489, 0.1551, 0.0544], ["S", 0.3157, 0.8224, 0.9919], ["S", 0.3157, 0.8217, 0.1193], ["W", 0.8153, 0.4888, 0.0551], ["S", 0.4811, 0.1553, 0.9915], ["S", 0.484, 0.1566, 0.1189], ["W", 0.9814, 0.8218, 0.0562], ["S", 0.6484, 0.4889, 0.9914], ["S", 0.6483, 0.4884, 0.119], ["W", 0.9816, 0.3227, 0.0542], ["S", 0.6485, 0.9883, 0.9906], ["S", 0.6491, 0.9897, 0.1187], ["O", 0.0066, 0.2328, 0.4128], ["Zr", 0.2163, 0.0903, 0.3971], ["O", 0.7812, 0.0966, 0.6083], ["O", 0.4444, 0.04, 0.5124], ["O", 0.4032, 0.8276, 0.3963], ["Zr", 0.1528, 0.5185, 0.5212], ["Zr", 0.831, 0.4154, 0.4276], ["Mg", 0.0193, 0.1177, 0.3146], ["O", 0.1434, 0.5738, 0.3467], ["Zr", 0.8766, 0.2034, 0.7842], ["O", 0.2811, 0.4611, 0.2247], ["Mg", 0.7615, 0.4562, 0.7287], ["O", 0.9928, 0.4719, 0.2348], ["O", 0.3718, 0.1926, 0.2291], ["O", 0.6439, 0.4575, 0.6295], ["Zr", 0.934, 0.8723, 0.7516], ["O", 0.0302, 0.4783, 0.4526], ["O", 0.1405, 0.324, 0.5394], ["Mg", 0.6141, 0.621, 0.7501], ["O", 0.9662, 0.3042, 0.6974], ["O", 0.1686, 0.1269, 0.8869], ["O", 0.0171, 0.4705, 0.5876], ["O", 0.9063, 0.7353, 0.4609], ["Zr", 0.4116, 0.6842, 0.6381], ["O", 0.2503, 0.4828, 0.6663], ["O", 0.9802, 0.0859, 0.7453], ["O", 0.5744, 0.6691, 0.668], ["O", 0.3587, 0.5755, 0.5681], ["Zr", 0.5998, 0.0589, 0.6548], ["O", 0.673, 0.6782, 0.3419], ["O", 0.2775, 0.8945, 0.2967], ["O", 0.5096, 0.467, 0.4797], ["O", 0.9743, 0.2269, 0.8536], ["O", 0.2803, 0.2303, 0.7943], ["Zr", 0.8177, 0.4429, 0.5917], ["Zr", 0.9198, 0.1165, 0.6664], ["O", 0.721, 0.9883, 0.3792], ["O", 0.2783, 0.5056, 0.871], ["O", 0.1489, 0.9126, 0.5648], ["Zr", 0.0822, 0.5171, 0.677], ["Zr", 0.1791, 0.4331, 0.388], ["Mg", 0.219, 0.0269, 0.8312], ["O", 0.2861, 0.502, 0.4637], ["Zr", 0.7454, 0.6788, 0.6348], ["O", 0.8479, 0.3815, 0.7836], ["O", 0.4086, 0.1146, 0.3817], ["O", 0.1788, 0.1095, 0.4774], ["O", 0.6962, 0.0659, 0.8158], ["O", 0.588, 0.117, 0.2883], ["Zr", 0.4532, 0.2447, 0.7547], ["O", 0.4754, 0.3595, 0.3175], ["O", 0.3422, 0.0247, 0.764], ["O", 0.3556, 0.9908, 0.8718], ["O", 0.1685, 0.6605, 0.742], ["O", 0.7308, 0.8217, 0.7771], ["O", 0.72, 0.0387, 0.4984], ["O", 0.8881, 0.1788, 0.2904], ["Zr", 0.2867, 0.6105, 0.8025], ["O", 0.5242, 0.8817, 0.595], ["Mg", 0.0576, 0.906, 0.4963], ["Zr", 0.8662, 0.0493, 0.4411], ["O", 0.2383, 0.7258, 0.6382], ["O", 0.8919, 0.5011, 0.6693], ["O", 0.837, 0.3831, 0.3465], ["O", 0.375, 0.2862, 0.6885], ["Zr", 0.724, 0.6039, 0.4983], ["Zr", 0.2905, 0.315, 0.4954], ["O", 0.1598, 0.3919, 0.7765], ["O", 0.5309, 0.816, 0.2889], ["Mg", 0.1984, 0.2781, 0.7232], ["O", 0.2063, 0.1181, 0.3167], ["Zr", 0.4797, 0.2574, 0.6248], ["Zr", 0.2113, 0.779, 0.3616], ["Zr", 0.3092, 0.312, 0.2661], ["O", 0.7216, 0.523, 0.4115], ["Zr", 0.8553, 0.7453, 0.3809], ["Mg", 0.6467, 0.1723, 0.5102], ["O", 0.3655, 0.2906, 0.5708], ["O", 0.4065, 0.8191, 0.8205], ["O", 0.638, 0.7309, 0.4434], ["O", 0.7519, 0.4169, 0.5075], ["Zr", 0.4032, 0.1044, 0.2948], ["Zr", 0.1788, 0.3059, 0.8487], ["O", 0.7301, 0.0499, 0.7132], ["O", 0.454, 0.6444, 0.7658], ["O", 0.4004, 0.5664, 0.3659], ["O", 0.1602, 0.3311, 0.3176], ["Zr", 0.586, 0.8865, 0.7743], ["Zr", 0.2607, 0.8677, 0.71], ["Zr", 0.7443, 0.1691, 0.3377], ["O", 0.5937, 0.2272, 0.6994], ["O", 0.3082, 0.3108, 0.4083], ["Mg", 0.4774, 0.6375, 0.4991], ["O", 0.707, 0.2125, 0.4284], ["Zr", 0.5169, 0.4758, 0.3843], ["Zr", 0.5535, 0.78, 0.3655], ["Zr", 0.7424, 0.9291, 0.5582], ["O", 0.0958, 0.1788, 0.2327], ["O", 0.8478, 0.6383, 0.5704], ["O", 0.4659, 0.8746, 0.7028], ["O", 0.0936, 0.8919, 0.6925], ["O", 0.986, 0.7021, 0.3412], ["O", 0.6019, 0.4393, 0.7719], ["O", 0.9045, 0.9614, 0.5099], ["O", 0.3869, 0.0278, 0.6389], ["Mg", 0.0852, 0.9808, 0.6242], ["Zr", 0.3162, 0.8901, 0.5651], ["Mg", 0.0544, 0.3358, 0.2472], ["O", 0.0396, 0.8703, 0.81], ["O", 0.8046, 0.6711, 0.7132], ["O", 0.188, 0.8938, 0.4236], ["Mg", 0.9708, 0.5367, 0.3038], ["O", 0.8669, 0.9059, 0.63], ["Mg", 0.41, 0.9835, 0.4377], ["O", 0.6462, 0.2303, 0.5911], ["O", 0.968, 0.9678, 0.383], ["O", 0.117, 0.1728, 0.6454], ["O", 0.6541, 0.71, 0.5549], ["Mg", 0.2443, 0.3549, 0.6084], ["O", 0.257, 0.7283, 0.5157], ["H", 0.3302, 0.5592, 0.2346], ["H", 0.0855, 0.1192, 0.2023], ["H", 0.0208, 0.5288, 0.2024], ["H", 0.5288, 0.8896, 0.2684], ["H", 0.3825, 0.9249, 0.8526], ["H", 0.8293, 0.401, 0.8201], ["H", 0.0914, 0.0722, 0.9111], ["H", 0.3702, 0.9867, 0.9104]]}, "structure_after_r2scan": {"lattice_angstrom": [[10.97, 0.0, 0.0], [-5.485, 9.5, 0.0], [0.0, 0.0, 24.478]], "sites_fractional": [["W", 0.1245, 0.6232, 0.0507], ["S", 0.7911, 0.2899, 0.9862], ["S", 0.7912, 0.2892, 0.1149], ["W", 0.2914, 0.956, 0.0516], ["S", 0.9576, 0.6231, 0.9868], ["S", 0.9577, 0.6224, 0.1152], ["W", 0.1251, 0.1233, 0.0508], ["S", 0.7918, 0.7893, 0.9866], ["S", 0.7907, 0.7898, 0.115], ["W", 0.292, 0.4574, 0.0507], ["S", 0.9581, 0.1227, 0.9866], ["S", 0.9565, 0.1227, 0.1142], ["W", 0.4583, 0.79, 0.0505], ["S", 0.1244, 0.4567, 0.9866], ["S", 0.1244, 0.4556, 0.1143], ["W", 0.4585, 0.2901, 0.0512], ["S", 0.1246, 0.955, 0.9876], ["S", 0.1246, 0.9567, 0.1156], ["W", 0.6247, 0.6231, 0.0508], ["S", 0.2924, 0.2912, 0.9871], ["S", 0.2923, 0.2908, 0.1146], ["W", 0.7907, 0.9557, 0.0504], ["S", 0.4584, 0.6234, 0.9863], ["S", 0.4585, 0.6239, 0.1147], ["W", 0.6253, 0.1227, 0.0506], ["S", 0.2913, 0.7906, 0.9866], ["S", 0.2918, 0.7891, 0.1151], ["W", 0.7911, 0.4559, 0.0509], ["S", 0.4577, 0.1227, 0.9876], ["S", 0.4594, 0.1232, 0.1151], ["W", 0.9577, 0.7894, 0.0514], ["S", 0.6246, 0.4562, 0.9868], ["S", 0.6247, 0.4566, 0.1152], ["W", 0.9574, 0.2897, 0.0503], ["S", 0.6246, 0.9561, 0.9861], ["S", 0.6248, 0.9562, 0.1147], ["O", 0.01, 0.2562, 0.4135], ["Zr", 0.2214, 0.095, 0.3967], ["O", 0.7816, 0.1028, 0.6115], ["O", 0.4601, 0.0493, 0.5092], ["O", 0.4262, 0.8481, 0.4009], ["Zr", 0.15, 0.5222, 0.5231], ["Zr", 0.8281, 0.4182, 0.4299], ["Mg", 0.0332, 0.1111, 0.3077], ["O", 0.1618, 0.5885, 0.3533], ["Zr", 0.8738, 0.209, 0.7859], ["O", 0.2957, 0.4612, 0.2223], ["Mg", 0.7674, 0.4706, 0.7335], ["O", 0.0136, 0.478, 0.2385], ["O", 0.3935, 0.198, 0.2309], ["O", 0.6419, 0.4658, 0.6281], ["Zr", 0.9331, 0.8782, 0.7517], ["O", 0.0215, 0.4941, 0.4604], ["O", 0.1361, 0.3262, 0.5399], ["Mg", 0.6119, 0.6283, 0.7524], ["O", 0.9675, 0.3109, 0.6999], ["O", 0.161, 0.1295, 0.8843], ["O", 0.0187, 0.4783, 0.5906], ["O", 0.9043, 0.7444, 0.4628], ["Zr", 0.4108, 0.6904, 0.6388], ["O", 0.251, 0.4874, 0.6686], ["O", 0.978, 0.0909, 0.7477], ["O", 0.5717, 0.6759, 0.6708], ["O", 0.3575, 0.5719, 0.5709], ["Zr", 0.6009, 0.0668, 0.6568], ["O", 0.6909, 0.6948, 0.3468], ["O", 0.2908, 0.8935, 0.3012], ["O", 0.5099, 0.4699, 0.4818], ["O", 0.9772, 0.2365, 0.854], ["O", 0.2822, 0.2427, 0.7931], ["Zr", 0.8202, 0.4545, 0.5939], ["Zr", 0.9217, 0.1231, 0.6693], ["O", 0.7423, 0.0022, 0.3896], ["O", 0.2756, 0.5141, 0.8727], ["O", 0.1619, 0.9275, 0.5635], ["Zr", 0.0826, 0.5234, 0.6788], ["Zr", 0.1948, 0.4394, 0.3853], ["Mg", 0.2167, 0.0362, 0.8278], ["O", 0.2834, 0.5028, 0.4648], ["Zr", 0.7423, 0.6862, 0.6364], ["O", 0.8477, 0.3892, 0.7872], ["O", 0.4094, 0.1114, 0.3823], ["O", 0.1471, 0.1164, 0.4719], ["O", 0.6963, 0.071, 0.8188], ["O", 0.6045, 0.1237, 0.2979], ["Zr", 0.4544, 0.2525, 0.755], ["O", 0.4873, 0.3738, 0.3202], ["O", 0.3379, 0.0322, 0.7607], ["O", 0.3763, 0.031, 0.8651], ["O", 0.1686, 0.6695, 0.7428], ["O", 0.7318, 0.8297, 0.7779], ["O", 0.7508, 0.067, 0.5008], ["O", 0.9036, 0.1775, 0.2884], ["Zr", 0.2867, 0.6256, 0.8059], ["O", 0.5252, 0.8879, 0.5945], ["Mg", 0.0629, 0.9107, 0.4965], ["Zr", 0.9032, 0.07, 0.4473], ["O", 0.2397, 0.7309, 0.6392], ["O", 0.8908, 0.5064, 0.6723], ["O", 0.8585, 0.386, 0.3505], ["O", 0.3802, 0.2986, 0.6881], ["Zr", 0.7234, 0.6139, 0.5005], ["Zr", 0.2878, 0.3194, 0.4958], ["O", 0.1652, 0.4083, 0.7773], ["O", 0.5734, 0.8496, 0.2947], ["Mg", 0.209, 0.3026, 0.7219], ["O", 0.2216, 0.1206, 0.3156], ["Zr", 0.4802, 0.2641, 0.625], ["Zr", 0.2298, 0.794, 0.3705], ["Zr", 0.3289, 0.3177, 0.2661], ["O", 0.7294, 0.5309, 0.413], ["Zr", 0.8768, 0.7572, 0.3817], ["Mg", 0.6616, 0.1883, 0.5162], ["O", 0.3589, 0.286, 0.57], ["O", 0.4063, 0.8348, 0.8218], ["O", 0.632, 0.7279, 0.4482], ["O", 0.7513, 0.4211, 0.5104], ["Zr", 0.414, 0.1013, 0.2968], ["Zr", 0.1809, 0.3162, 0.8477], ["O", 0.7296, 0.0583, 0.716], ["O", 0.455, 0.6565, 0.7702], ["O", 0.4143, 0.5809, 0.3674], ["O", 0.174, 0.3333, 0.3163], ["Zr", 0.586, 0.8943, 0.7756], ["Zr", 0.2586, 0.8733, 0.7081], ["Zr", 0.7727, 0.1741, 0.3408], ["O", 0.5913, 0.2319, 0.7], ["O", 0.317, 0.3173, 0.4092], ["Mg", 0.4717, 0.641, 0.5022], ["O", 0.6912, 0.2135, 0.43], ["Zr", 0.5267, 0.4881, 0.388], ["Zr", 0.5743, 0.7949, 0.3712], ["Zr", 0.7452, 0.9389, 0.5603], ["O", 0.1133, 0.1808, 0.2299], ["O", 0.8497, 0.649, 0.5725], ["O", 0.4665, 0.882, 0.7033], ["O", 0.091, 0.8974, 0.6912], ["O", 0.9999, 0.707, 0.3426], ["O", 0.6015, 0.4466, 0.7737], ["O", 0.9073, 0.959, 0.5161], ["O", 0.3904, 0.0344, 0.6371], ["Mg", 0.0857, 0.9879, 0.6226], ["Zr", 0.3296, 0.9032, 0.5616], ["Mg", 0.0711, 0.3375, 0.2453], ["O", 0.0383, 0.8725, 0.8098], ["O", 0.8024, 0.6763, 0.7145], ["O", 0.1708, 0.8965, 0.4251], ["Mg", 0.992, 0.5438, 0.3081], ["O", 0.8658, 0.9126, 0.6324], ["Mg", 0.4973, 0.0388, 0.4317], ["O", 0.6509, 0.2397, 0.5945], ["O", 0.9814, 0.9813, 0.38], ["O", 0.1177, 0.1807, 0.6467], ["O", 0.6523, 0.717, 0.5576], ["Mg", 0.2452, 0.3618, 0.6086], ["O", 0.27, 0.7319, 0.5179], ["H", 0.3432, 0.5605, 0.2304], ["H", 0.1116, 0.1252, 0.1994], ["H", 0.0421, 0.5374, 0.2068], ["H", 0.5641, 0.9232, 0.2771], ["H", 0.397, 0.9556, 0.8501], ["H", 0.8381, 0.4141, 0.8242], ["H", 0.0728, 0.0705, 0.9024], ["H", 0.4084, 0.0534, 0.9024]]}, "definitions": "The barrier for holes is the channel's valence edge less the insulator's, and that for electrons is the insulator's conduction edge less the channel's. By our own rule, the glass's valence edge passes over one filled level for every 20 anions, which in oxides usually puts it 0.2 to 0.7 eV under the highest, and with nitrogen can put it further. Its conduction edge passes over up to as many empty levels that are spread over fewer than ten atoms.", "run_times": ["r²SCAN and HSE06 on the channel in our DFT code, 2 runs (3 to 12 atoms): 22 to 28 s each on 16 vCPUs (AMD EPYC, Intel Xeon).", "melt, quench and vibrations of the glass with PET-MAD, 6 runs (108 atoms): 1,157 to 1,258 s each on 4 vCPUs (Intel Xeon).", "r²SCAN relaxation of the glass in our DFT code, 6 runs (108 atoms): 94 to 515 s each on 16 vCPUs (AMD EPYC, Intel Xeon).", "levels of the glass in our DFT code, once with HSE06 and twice with dielectric-dependent PBE0, 6 runs (108 atoms): 250 to 481 s each on 16 vCPUs (AMD EPYC).", "melt and quench of the film with PET-MAD, 16 runs (128 atoms): 1,158 to 2,817 s each on 4 vCPUs (AMD EPYC, Intel Xeon).", "relaxation of the sheet on the film with PET-MAD and D3, 16 runs (164 atoms): 491 to 962 s each on 4 vCPUs (AMD EPYC).", "r²SCAN+rVV10 relaxation of the stack in our DFT code, 16 runs (164 atoms): 63 to 122 s each on 16 vCPUs (AMD EPYC)."]}